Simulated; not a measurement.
{"formula": "ZrSe2", "space_group": "P-3m1", "property": "a first look at the phonon spectrum and its stability", "method": {"name": "harmonic phonons in a learned potential, starting from the crystal as relaxed in r²SCAN+rVV10", "program": "the learned potential PET-MAD", "settings": {"potential": "PET-MAD"}, "run_in": "PET-MAD", "by_quantity": ["standard entropy: PET-MAD, harmonic, on a structure that the potential relaxed and DFT didn't, at 298 K", "heat capacity: PET-MAD, harmonic, at constant volume, on a structure that the potential relaxed and DFT didn't, at 298 K", "highest phonon at Γ without LO–TO splitting: PET-MAD, harmonic, on a structure that the potential relaxed and DFT didn't"], "in_general": "The potential, and not DFT, relaxes the crystal. Force constants come from moving each atom in a supercell. A potential has no electric fields or spins, so the LO–TO splitting is missing. In PET-MAD, 14 of 217 non-magnetic crystals known at room temperature have imaginary modes, and nine in ten of the stable ones' entropies lie within 8% of measured ones (CRC Handbook; Robie and Hemingway, 1995). The potential gives the forces, and no DFT is run. Our own scripts relax the crystal, and find the force constants and frequencies at the calculated wavevectors. phonopy interpolates, and the scripts sum over its modes.", "caveats": ["The potential has no electric fields, so a polar insulator's LO–TO splitting is missing, and the top of its spectrum may be too low. PET-MAD learned no dispersion forces, so the low modes that move whole layers, chains or molecules are unsure."]}, "notes": ["Harmonic phonons in the learned potential PET-MAD, which learned r²SCAN, from moving each atom in a supercell at least 18 Å across. The potential itself relaxed the crystal, to 27.18 Å³ per atom, and every value here is for that structure, which DFT didn't relax. The potential has no electric fields, so a polar insulator's LO–TO splitting is missing, and the top of its spectrum may be too low. PET-MAD learned no dispersion forces, so the low modes that move whole layers, chains or molecules are unsure.", "Dispersion: every mode's frequency in cm⁻¹ along three lines from Γ, in the reciprocal axes of the conventional cell, up to the wave that doubles the primitive cell. A point with * is interpolated."], "values": {"has_no_imaginary_phonon_by_a_learned_potential": true, "lowest_optical_phonon_at_Γ_(negative_if_imaginary)_by_a_learned_potential_in_cm⁻¹": 112, "highest_phonon_at_Γ_without_the_LO_shift_by_a_learned_potential_in_cm⁻¹": 250, "lowest_phonon_among_the_waves_that_double_the_cell_(negative_if_imaginary)_by_a_learned_potential_in_cm⁻¹": 15, "most_imaginary_phonon_(negative_or_0_if_there_is_none)_by_a_learned_potential_in_cm⁻¹": 0, "top_of_the_phonon_spectrum_by_a_learned_potential_in_cm⁻¹": 255, "mean_phonon_frequency_by_a_learned_potential_in_cm⁻¹": 142, "ratio_of_the_lowest_phonon_gap's_upper_edge_to_its_lower_(1_if_there_is_no_gap)_by_a_learned_potential": 1, "zero-point_energy_by_a_learned_potential_in_meV_per_atom": 26.4, "vibrational_entropy_at_298_K_by_a_learned_potential_in_J/(K·mol_of_atoms)": 37.6, "harmonic_heat_capacity_at_298_K_by_a_learned_potential_in_J/(K·mol_of_atoms)": 23.9}, "structure": {"cell": {"a": 3.788, "c": 6.183}, "sites": [["Zr", "1a", 0, 0, 0], ["Se", "2d", "1/3", "2/3", 0.2537]], "relaxed_in": "r²SCAN+rVV10", "starting_structure": "a calculated one from the Materials Project"}, "notes_on_the_results": {"notes": ["Stability: no mode is imaginary at the wavevectors that were calculated, and the interpolation finds none between them, though it can miss a weak instability to a uniform strain.", "At Γ the optical modes are at 112 (×2), 147 (×2), 187 and 250 cm⁻¹. The whole spectrum's top is 255 cm⁻¹.", "On the zone's boundary, where a wave doubles the cell, the lowest mode at each point is 15 cm⁻¹ at A, 61 cm⁻¹ at L and 62 cm⁻¹ at M. The softest has 63% of its kinetic energy on Se and 37% on Zr, and moves the atoms mostly perpendicular to c.", "The spectrum has no gap wider than 6 cm⁻¹.", "The mean frequency is 142 cm⁻¹. By element it is 139 for Zr and 143 for Se. At 298 K the root-mean-square displacement along one axis, averaged over all directions, is 0.121 Å for Zr and 0.113 Å for Se.", "The zero-point energy is 26.4 meV per atom, and the vibrational free energy, with it, is −36 meV per atom at 298 K, −183 at 600 K and −438 at 1000 K. At 298 K the entropy is 37.6 and the heat capacity at constant volume 23.9 J/(K·mol of atoms), which is 96% of 3R. These leave out anharmonicity, thermal expansion and any part of the electrons or spins.", "Along (ζ, 0, 0), ζ = 0: 0 (×3), 112 (×2), 147 (×2), 187, 250; ζ = 1/8*: 15, 35, 56, 116, 145, 151, 174, 197, 241; ζ = 1/4*: 38, 63, 103, 120, 141, 155, 181, 208, 244; ζ = 3/8*: 55, 78, 120, 124, 140, 157, 175, 186, 243; ζ = 1/2: 62, 81, 121, 124, 140, 159, 164, 190, 242.", "Along (ζ, ζ, 0), ζ = 0: as above; ζ = 1/6: 44, 73, 111, 133, 142, 156, 180, 208, 236; ζ = 1/4*: 62, 102, 125, 142, 143, 161, 183, 192, 222; ζ = 1/3: 67, 124 (×2), 146 (×2), 159, 184, 203 (×2); ζ = 1/2: 62, 81, 121, 124, 140, 159, 164, 190, 242.", "Along (0, 0, ζ), ζ = 0: as above; ζ = 1/8*: 11, 12 (×2), 114 (×2), 145 (×2), 186, 251; ζ = 1/4*: 18 (×2), 21, 117 (×2), 142 (×2), 185, 253; ζ = 3/8*: 17 (×2), 29, 115 (×2), 143 (×2), 184, 254; ζ = 1/2: 15 (×2), 32, 111 (×2), 144 (×2), 183, 255."]}, "run_times": {"this_calculation": ["The learned potential PET-MAD, relaxation, and finite-displacement phonons in a supercell (216 atoms, 18 displacements): 29 s on 4 vCPUs (AMD EPYC).", "phonopy, phonon spectrum and thermal properties from given force constants (3 atoms): 1 s on 4 vCPUs (AMD EPYC).", "phonopy, phonon dispersion from given force constants (3 atoms): 1 s on 4 vCPUs (AMD EPYC).", "Together these used 2.1 vCPU-minutes."]}}